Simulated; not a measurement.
{"material": "amorphous Ti₀.₉Dy₀.₁O₁.₉₅ on Ga₂AsP", "family": "amorphous insulators on silicon, germanium and other cubic channels", "design": {"channel": "Ga2AsP", "host": "Ti", "guest": "Dy", "share": 0.1, "nitrogen": 0}, "what": "one periodic stack of amorphous Ti₀.₉Dy₀.₁O₁.₉₅ and Ga₂AsP(001), with two interfaces", "formula": "Dy4Ga48Ti38As20O94P20", "method": "A stack is periodic, with two abrupt interfaces on Ga₂AsP(001), and has no native oxide, interlayer, hydrogen or fixed charge. Both of the channel's faces end in Ga. The insulator has just enough extra anions to take the electrons of the faces' cut bonds. The channel is an unstrained, ordered cell of eight atoms, and not a random alloy. The insulator was melted and quenched between the faces by the learned potential PET-MAD, with every mass set to 25 u, under restraints that keep the channel whole, its back bonds free of anions, the anions apart and the film unpolarised. Then r²SCAN relaxed it for up to about eight steps at one k-point, with the channel's inner planes held, and lined up the two sides by the potentials at their atoms. The insulator's edges are medians over 6 cells of the glass alone, which PET-MAD quenched and r²SCAN relaxed. They are from PBE0 with 1/ε∞ of exact exchange, in one snapshot of PET-MAD's zero-point and 300 K vibrations. The channel's edges are HSE06's at r²SCAN's lattice, with the valence edge raised as spin–orbit coupling raises r²SCAN's. The code is our DFT code, but for the channel's lattice and spin–orbit shift and the glass's ε∞, which are VASP's.", "check_against_measurements": {"summary": "This method failed its check, against internal photoemission from one group on 12 channels and photoemission from seven groups on silicon. Between channels, a change in the insulator's conduction edge over the channel's valence edge was 0.68 eV off (root mean square), where 0.5 was allowed and predicting no change gives 0.70. A change of insulator was 0.69 eV off for electrons, against 0.64, and 0.87 for holes, against 0.92. Without silica, both were about twice as far off as predicting no change. Against internal photoemission, the conduction edges of insulators other than silica lay 0.5 eV too low on silicon, on average, and 0.5 eV too high on germanium. Barriers for holes were 0.7 eV too high on average, and Al₂O₃'s and HfO₂'s on silicon 0.9 to 2.3 eV too high. Nine of the alloy channels weren't compared, SiGe among them. The channel's gap, which the barrier for electrons subtracts, is unchecked, as are the density, the permittivity and the bonds.", "properties": {}}, "known_limit": "Where our DFT code holds a lanthanide's 4f shell in the core, it uses pslibrary's PAW files with an added f projector. That projector was set by agreement with VASP, so a repeat in VASP isn't wholly independent.", "caveats": ["The potential feels no long-range field, and it sets where the ions near the interface end up, and so the interface's dipole. Melting eight pairs again in r²SCAN moved their mean barriers by up to 0.7 eV, and the standard errors leave that out.", "A stack has a gap if r²SCAN gives it over 0.3 eV at its one k-point. The others are averaged in, and the mean is unsound if they are the majority.", "The learned potential treated Dy as Y. DFT has Dy with its 4f shell in the core, so the edges leave out any 4f levels.", "By our own rule, a cell is partly crystallised if its cations' strongest Bragg peak is over half a perfect crystal's. Glassy ones have 0.15 to 0.4 of it, and some lie between.", "The hybrid's gaps of these glasses can miss those of real films by about 2 eV either way. Silica's is 9.9 eV against a measured 8.9 (Afanas'ev and Stesmans, 2000)."], "this_stack": {"electron_barrier_ev": 0.359, "hole_barrier_ev": 2.377, "r2scan_gap_at_one_k_point_ev": 1.535}, "mean_of_all_stacks": {"electron_barrier_ev": 0.248, "hole_barrier_ev": 2.492, "percent_with_a_gap": 100.0}, "partly_crystallised": false, "strongest_bragg_peak_of_the_cations": 0.337, "mean_atom_of_the_channel_faces": {"bonds_to_insulator_anions": 2.062, "bonds_to_insulator_cations": 0.188, "bonds_along_the_face": 0.0, "share_with_under_four_bonds": 0.0}, "largest_force_left_ev_angstrom": 0.076, "quench_ps": 13.8, "structure_from_learned_potential": {"lattice_angstrom": [[11.115, 0.0, 0.0], [0.0, 11.115, 0.0], [0.0, 0.0, 30.071]], "sites_fractional": [["Ga", 0.9868, 0.984, 0.4695], ["Ga", 0.2311, 0.2634, 0.4543], ["Ga", 0.9725, 0.4624, 0.462], ["Ga", 0.2461, 0.7618, 0.4658], ["Ga", 0.4864, 0.9721, 0.461], ["Ga", 0.7547, 0.2513, 0.4612], ["Ga", 0.4819, 0.4501, 0.4558], ["Ga", 0.7581, 0.78, 0.468], ["P", 0.1117, 0.382, 0.4098], ["As", 0.3705, 0.1225, 0.419], ["P", 0.1182, 0.875, 0.4187], ["As", 0.3805, 0.6243, 0.42], ["P", 0.6267, 0.3603, 0.4123], ["As", 0.8848, 0.1239, 0.4177], ["P", 0.6248, 0.8731, 0.415], ["As", 0.871, 0.6286, 0.4231], ["Ga", 0.0015, 0.2472, 0.3676], ["Ga", 0.2414, 0.9975, 0.3713], ["Ga", 0.0018, 0.7467, 0.3718], ["Ga", 0.2492, 0.5075, 0.3707], ["Ga", 0.4986, 0.2417, 0.3684], ["Ga", 0.749, 0.0024, 0.3711], ["Ga", 0.5026, 0.7446, 0.3704], ["Ga", 0.745, 0.5044, 0.3713], ["P", 0.125, 0.125, 0.3234], ["As", 0.375, 0.375, 0.3234], ["P", 0.125, 0.625, 0.3234], ["As", 0.375, 0.875, 0.3234], ["P", 0.625, 0.125, 0.3234], ["As", 0.875, 0.375, 0.3234], ["P", 0.625, 0.625, 0.3234], ["As", 0.875, 0.875, 0.3234], ["Ga", 0.0044, 0.0, 0.2772], ["Ga", 0.2456, 0.25, 0.2772], ["Ga", 0.0044, 0.5, 0.2772], ["Ga", 0.2456, 0.75, 0.2772], ["Ga", 0.5044, 0.0, 0.2772], ["Ga", 0.7456, 0.25, 0.2772], ["Ga", 0.5044, 0.5, 0.2772], ["Ga", 0.7456, 0.75, 0.2772], ["P", 0.125, 0.375, 0.231], ["As", 0.375, 0.125, 0.231], ["P", 0.125, 0.875, 0.231], ["As", 0.375, 0.625, 0.231], ["P", 0.625, 0.375, 0.231], ["As", 0.875, 0.125, 0.231], ["P", 0.625, 0.875, 0.231], ["As", 0.875, 0.625, 0.231], ["Ga", 0.0044, 0.25, 0.1848], ["Ga", 0.2456, 0.0, 0.1848], ["Ga", 0.0044, 0.75, 0.1848], ["Ga", 0.2456, 0.5, 0.1848], ["Ga", 0.5044, 0.25, 0.1848], ["Ga", 0.7456, 0.0, 0.1848], ["Ga", 0.5044, 0.75, 0.1848], ["Ga", 0.7456, 0.5, 0.1848], ["P", 0.125, 0.125, 0.1386], ["As", 0.375, 0.375, 0.1386], ["P", 0.125, 0.625, 0.1386], ["As", 0.375, 0.875, 0.1386], ["P", 0.625, 0.125, 0.1386], ["As", 0.875, 0.375, 0.1386], ["P", 0.625, 0.625, 0.1386], ["As", 0.875, 0.875, 0.1386], ["Ga", 0.0006, 0.0063, 0.0912], ["Ga", 0.2431, 0.2525, 0.0923], ["Ga", 0.0019, 0.504, 0.0897], ["Ga", 0.2433, 0.7499, 0.094], ["Ga", 0.5078, 0.0036, 0.0908], ["Ga", 0.7522, 0.2421, 0.0914], ["Ga", 0.5093, 0.5006, 0.0931], ["Ga", 0.746, 0.748, 0.0895], ["P", 0.1297, 0.3797, 0.0424], ["As", 0.376, 0.1341, 0.0467], ["P", 0.1178, 0.8718, 0.0492], ["As", 0.3793, 0.6315, 0.0492], ["P", 0.6354, 0.3739, 0.0495], ["As", 0.8796, 0.1265, 0.0375], ["P", 0.6362, 0.8862, 0.0426], ["As", 0.8671, 0.6184, 0.0406], ["Ga", 0.9902, 0.2815, 0.9935], ["Ga", 0.2502, 0.9881, 0.0093], ["Ga", 0.9904, 0.7608, 0.9995], ["Ga", 0.286, 0.4797, 0.0028], ["Ga", 0.5073, 0.2686, 0.0027], ["Ga", 0.7873, 0.9676, 0.9882], ["Ga", 0.4844, 0.7831, 0.0055], ["Ga", 0.752, 0.4693, 0.9927], ["Ti", 0.1736, 0.5639, 0.5334], ["Ti", 0.8087, 0.0002, 0.7814], ["Dy", 0.8045, 0.1956, 0.6165], ["O", 0.7186, 0.1745, 0.6848], ["Ti", 0.5519, 0.3669, 0.7485], ["O", 0.9655, 0.6956, 0.6669], ["O", 0.3361, 0.9911, 0.592], ["O", 0.5235, 0.7969, 0.6778], ["O", 0.2313, 0.2963, 0.868], ["O", 0.7747, 0.0545, 0.8412], ["O", 0.8795, 0.3872, 0.9663], ["O", 0.5568, 0.3645, 0.6813], ["O", 0.2582, 0.6681, 0.6382], ["Ti", 0.1863, 0.1696, 0.9094], ["Ti", 0.9119, 0.8302, 0.6378], ["Dy", 0.3266, 0.0997, 0.7443], ["Ti", 0.8724, 0.5104, 0.6692], ["O", 0.3789, 0.8596, 0.4813], ["O", 0.7331, 0.5839, 0.6902], ["O", 0.5939, 0.1893, 0.9606], ["Ti", 0.1102, 0.4356, 0.7233], ["O", 0.1967, 0.6789, 0.8665], ["Ti", 0.1526, 0.6021, 0.9181], ["O", 0.3677, 0.1428, 0.9031], ["Ti", 0.418, 0.2504, 0.8544], ["O", 0.5379, 0.958, 0.9173], ["O", 0.8464, 0.1669, 0.7685], ["O", 0.5378, 0.4003, 0.5149], ["Ti", 0.5863, 0.6483, 0.7013], ["O", 0.0989, 0.8502, 0.6194], ["O", 0.3454, 0.8574, 0.8914], ["O", 0.0661, 0.489, 0.6601], ["O", 0.4869, 0.0305, 0.6791], ["O", 0.4349, 0.4325, 0.5982], ["Ti", 0.9291, 0.3712, 0.8995], ["Ti", 0.8591, 0.4455, 0.5513], ["Ti", 0.4155, 0.4163, 0.6601], ["O", 0.149, 0.6261, 0.4799], ["O", 0.6126, 0.6141, 0.5778], ["O", 0.8291, 0.4378, 0.8642], ["O", 0.3465, 0.1738, 0.8108], ["O", 0.5301, 0.9768, 0.5231], ["Ti", 0.4799, 0.5282, 0.8352], ["O", 0.8484, 0.3671, 0.4866], ["O", 0.9711, 0.907, 0.8596], ["O", 0.2173, 0.0443, 0.952], ["O", 0.7954, 0.2362, 0.9021], ["O", 0.1762, 0.1867, 0.5907], ["Ti", 0.6451, 0.7477, 0.8129], ["O", 0.3348, 0.3809, 0.4772], ["O", 0.0503, 0.4832, 0.9062], ["O", 0.597, 0.1873, 0.6067], ["O", 0.1248, 0.2133, 0.4973], ["Ti", 0.0381, 0.0367, 0.7137], ["Ti", 0.595, 0.2609, 0.5506], ["O", 0.2144, 0.4022, 0.5579], ["O", 0.9156, 0.793, 0.5719], ["O", 0.4539, 0.6343, 0.8837], ["O", 0.9795, 0.1882, 0.6965], ["O", 0.191, 0.0025, 0.696], ["O", 0.9466, 0.2866, 0.5746], ["O", 0.9693, 0.951, 0.7665], ["O", 0.8236, 0.9376, 0.4821], ["O", 0.7001, 0.7975, 0.5273], ["Ti", 0.3815, 0.8829, 0.5472], ["O", 0.1303, 0.0964, 0.7771], ["O", 0.2309, 0.8014, 0.5341], ["O", 0.3582, 0.6187, 0.804], ["O", 0.6143, 0.7544, 0.7516], ["O", 0.7267, 0.3454, 0.5675], ["Ti", 0.3767, 0.9832, 0.9262], ["Ti", 0.3297, 0.1574, 0.5993], ["O", 0.4932, 0.2144, 0.7345], ["O", 0.8574, 0.5426, 0.6049], ["O", 0.813, 0.5829, 0.5254], ["Ti", 0.0943, 0.2835, 0.55], ["O", 0.7818, 0.8466, 0.8113], ["O", 0.4166, 0.3928, 0.9785], ["O", 0.4639, 0.4157, 0.8852], ["O", 0.2103, 0.8669, 0.8108], ["O", 0.2918, 0.5501, 0.9464], ["O", 0.4729, 0.3777, 0.8041], ["Ti", 0.076, 0.8348, 0.5606], ["O", 0.7591, 0.7764, 0.6279], ["O", 0.8226, 0.3597, 0.6597], ["O", 0.7769, 0.0218, 0.5765], ["O", 0.0298, 0.4555, 0.5214], ["O", 0.2924, 0.447, 0.7006], ["O", 0.1321, 0.0869, 0.8611], ["O", 0.09, 0.6973, 0.9583], ["Ti", 0.6676, 0.1437, 0.9111], ["O", 0.3783, 0.2399, 0.6497], ["O", 0.5812, 0.201, 0.8598], ["Ti", 0.8468, 0.2717, 0.7186], ["Ti", 0.814, 0.9151, 0.8736], ["O", 0.4097, 0.2306, 0.5523], ["Ti", 0.3103, 0.761, 0.8398], ["O", 0.5232, 0.709, 0.9531], ["Ti", 0.1359, 0.2404, 0.8186], ["O", 0.9358, 0.4225, 0.7263], ["Ti", 0.1046, 0.637, 0.6364], ["O", 0.3781, 0.9013, 0.9835], ["Dy", 0.3237, 0.8476, 0.6591], ["Ti", 0.5558, 0.1801, 0.6737], ["O", 0.5036, 0.8068, 0.8336], ["Ti", 0.3183, 0.5914, 0.7425], ["O", 0.4333, 0.7797, 0.5874], ["Ti", 0.4791, 0.5182, 0.9345], ["O", 0.6899, 0.9853, 0.7433], ["O", 0.7071, 0.3489, 0.7595], ["O", 0.9332, 0.9616, 0.6741], ["O", 0.6267, 0.5846, 0.8209], ["O", 0.4243, 0.9376, 0.7554], ["Ti", 0.7073, 0.9739, 0.5292], ["O", 0.3522, 0.5739, 0.5398], ["O", 0.9907, 0.2802, 0.8415], ["O", 0.0622, 0.2423, 0.9394], ["O", 0.6727, 0.1649, 0.5072], ["O", 0.6307, 0.4945, 0.9517], ["O", 0.4981, 0.537, 0.7371], ["Ti", 0.3773, 0.4031, 0.5398], ["Dy", 0.7742, 0.2712, 0.8276], ["Ti", 0.5513, 0.9099, 0.7234], ["O", 0.7629, 0.0046, 0.927], ["O", 0.0877, 0.6437, 0.5742], ["O", 0.1488, 0.5705, 0.749], ["Ti", 0.536, 0.7948, 0.8993], ["O", 0.0491, 0.9645, 0.5247], ["O", 0.1561, 0.3252, 0.7657], ["O", 0.4801, 0.5817, 0.6544], ["O", 0.694, 0.7847, 0.8823], ["Ti", 0.4639, 0.6113, 0.5937], ["Ti", 0.0846, 0.966, 0.818], ["O", 0.3179, 0.7297, 0.7195], ["O", 0.8883, 0.8537, 0.9691], ["Ti", 0.767, 0.6886, 0.5744]]}, "structure_after_r2scan": {"lattice_angstrom": [[11.115, 0.0, 0.0], [0.0, 11.115, 0.0], [0.0, 0.0, 30.071]], "sites_fractional": [["Ga", 0.9877, 0.9866, 0.4694], ["Ga", 0.2319, 0.2616, 0.4545], ["Ga", 0.9725, 0.4627, 0.4621], ["Ga", 0.2503, 0.7629, 0.4659], ["Ga", 0.4889, 0.9717, 0.4618], ["Ga", 0.7542, 0.2524, 0.4611], ["Ga", 0.4804, 0.4505, 0.4564], ["Ga", 0.758, 0.7814, 0.4674], ["P", 0.1125, 0.3814, 0.4102], ["As", 0.3718, 0.1215, 0.4198], ["P", 0.1195, 0.8758, 0.4192], ["As", 0.3812, 0.6237, 0.4201], ["P", 0.6257, 0.3618, 0.4127], ["As", 0.8847, 0.1251, 0.4178], ["P", 0.6257, 0.874, 0.4147], ["As", 0.8714, 0.6293, 0.4235], ["Ga", 0.0021, 0.2474, 0.3675], ["Ga", 0.2416, 0.9978, 0.3713], ["Ga", 0.003, 0.7473, 0.372], ["Ga", 0.2488, 0.507, 0.3705], ["Ga", 0.4989, 0.2417, 0.3687], ["Ga", 0.7492, 0.0032, 0.3707], ["Ga", 0.5032, 0.745, 0.3702], ["Ga", 0.7453, 0.5048, 0.3714], ["P", 0.125, 0.125, 0.3234], ["As", 0.375, 0.375, 0.3234], ["P", 0.125, 0.625, 0.3234], ["As", 0.375, 0.875, 0.3234], ["P", 0.625, 0.125, 0.3234], ["As", 0.875, 0.375, 0.3234], ["P", 0.625, 0.625, 0.3234], ["As", 0.875, 0.875, 0.3234], ["Ga", 0.0044, 0.0, 0.2772], ["Ga", 0.2456, 0.25, 0.2772], ["Ga", 0.0044, 0.5, 0.2772], ["Ga", 0.2456, 0.75, 0.2772], ["Ga", 0.5044, 0.0, 0.2772], ["Ga", 0.7456, 0.25, 0.2772], ["Ga", 0.5044, 0.5, 0.2772], ["Ga", 0.7456, 0.75, 0.2772], ["P", 0.125, 0.375, 0.231], ["As", 0.375, 0.125, 0.231], ["P", 0.125, 0.875, 0.231], ["As", 0.375, 0.625, 0.231], ["P", 0.625, 0.375, 0.231], ["As", 0.875, 0.125, 0.231], ["P", 0.625, 0.875, 0.231], ["As", 0.875, 0.625, 0.231], ["Ga", 0.0044, 0.25, 0.1848], ["Ga", 0.2456, 0.0, 0.1848], ["Ga", 0.0044, 0.75, 0.1848], ["Ga", 0.2456, 0.5, 0.1848], ["Ga", 0.5044, 0.25, 0.1848], ["Ga", 0.7456, 0.0, 0.1848], ["Ga", 0.5044, 0.75, 0.1848], ["Ga", 0.7456, 0.5, 0.1848], ["P", 0.125, 0.125, 0.1386], ["As", 0.375, 0.375, 0.1386], ["P", 0.125, 0.625, 0.1386], ["As", 0.375, 0.875, 0.1386], ["P", 0.625, 0.125, 0.1386], ["As", 0.875, 0.375, 0.1386], ["P", 0.625, 0.625, 0.1386], ["As", 0.875, 0.875, 0.1386], ["Ga", 0.0003, 0.0057, 0.0911], ["Ga", 0.2426, 0.252, 0.0923], ["Ga", 0.0015, 0.5034, 0.0897], ["Ga", 0.244, 0.7487, 0.0942], ["Ga", 0.5083, 0.0025, 0.0908], ["Ga", 0.7524, 0.2412, 0.0913], ["Ga", 0.5088, 0.5008, 0.0931], ["Ga", 0.7455, 0.7471, 0.0895], ["P", 0.1273, 0.3775, 0.0425], ["As", 0.3749, 0.132, 0.0467], ["P", 0.1173, 0.869, 0.0497], ["As", 0.3776, 0.629, 0.0487], ["P", 0.6331, 0.372, 0.0498], ["As", 0.8771, 0.1234, 0.0372], ["P", 0.6351, 0.8838, 0.0421], ["As", 0.864, 0.6147, 0.0407], ["Ga", 0.9875, 0.2778, 0.9938], ["Ga", 0.249, 0.9859, 0.0098], ["Ga", 0.9899, 0.757, 0.001], ["Ga", 0.2834, 0.4765, 0.0029], ["Ga", 0.5058, 0.2651, 0.0031], ["Ga", 0.7857, 0.963, 0.9874], ["Ga", 0.4829, 0.7795, 0.0049], ["Ga", 0.748, 0.4649, 0.9924], ["Ti", 0.1739, 0.5586, 0.5323], ["Ti", 0.8104, 0.9921, 0.7789], ["Dy", 0.8043, 0.1932, 0.6158], ["O", 0.7192, 0.1714, 0.6847], ["Ti", 0.5518, 0.363, 0.7484], ["O", 0.9666, 0.6967, 0.6662], ["O", 0.3404, 0.9886, 0.593], ["O", 0.5203, 0.7947, 0.6769], ["O", 0.2281, 0.2915, 0.8685], ["O", 0.7691, 0.048, 0.8389], ["O", 0.8752, 0.3813, 0.9664], ["O", 0.5565, 0.3613, 0.6811], ["O", 0.2463, 0.6662, 0.6442], ["Ti", 0.1826, 0.1641, 0.9091], ["Ti", 0.9148, 0.8318, 0.6367], ["Dy", 0.3302, 0.0939, 0.7444], ["Ti", 0.8685, 0.5065, 0.6688], ["O", 0.3869, 0.8545, 0.4824], ["O", 0.7287, 0.5824, 0.6894], ["O", 0.5935, 0.1837, 0.9615], ["Ti", 0.1073, 0.4325, 0.7232], ["O", 0.1898, 0.673, 0.8671], ["Ti", 0.1476, 0.5943, 0.9189], ["O", 0.3641, 0.1364, 0.9027], ["Ti", 0.4147, 0.2458, 0.8548], ["O", 0.5336, 0.9514, 0.9175], ["O", 0.8457, 0.1603, 0.768], ["O", 0.5377, 0.3952, 0.5152], ["Ti", 0.5815, 0.6458, 0.701], ["O", 0.101, 0.8589, 0.6181], ["O", 0.3429, 0.8485, 0.8917], ["O", 0.0593, 0.4815, 0.6598], ["O", 0.4859, 0.028, 0.6796], ["O", 0.4378, 0.4288, 0.5984], ["Ti", 0.9245, 0.3621, 0.8998], ["Ti", 0.8594, 0.4417, 0.5508], ["Ti", 0.4147, 0.4139, 0.6604], ["O", 0.1512, 0.6285, 0.4803], ["O", 0.615, 0.6134, 0.5783], ["O", 0.8261, 0.4285, 0.864], ["O", 0.3415, 0.1723, 0.8104], ["O", 0.5325, 0.976, 0.5244], ["Ti", 0.4758, 0.522, 0.8345], ["O", 0.8486, 0.367, 0.4872], ["O", 0.9676, 0.904, 0.8575], ["O", 0.2152, 0.0404, 0.9522], ["O", 0.7933, 0.2271, 0.9021], ["O", 0.1749, 0.1819, 0.5919], ["Ti", 0.6417, 0.7415, 0.8126], ["O", 0.3336, 0.3812, 0.478], ["O", 0.0464, 0.4744, 0.9074], ["O", 0.5979, 0.1861, 0.6074], ["O", 0.1264, 0.2098, 0.4978], ["Ti", 0.0409, 0.0356, 0.7135], ["Ti", 0.5951, 0.2582, 0.5503], ["O", 0.215, 0.3976, 0.5592], ["O", 0.919, 0.7883, 0.5719], ["O", 0.447, 0.6278, 0.8832], ["O", 0.9829, 0.1882, 0.6975], ["O", 0.1945, 0.9984, 0.6964], ["O", 0.9473, 0.2862, 0.5753], ["O", 0.9715, 0.9451, 0.765], ["O", 0.8255, 0.9369, 0.4825], ["O", 0.7022, 0.7963, 0.5274], ["Ti", 0.3854, 0.8809, 0.5479], ["O", 0.1299, 0.0931, 0.7764], ["O", 0.2341, 0.8092, 0.5337], ["O", 0.3515, 0.6089, 0.8038], ["O", 0.6106, 0.7492, 0.7509], ["O", 0.7275, 0.3425, 0.5679], ["Ti", 0.3722, 0.9769, 0.9261], ["Ti", 0.3292, 0.154, 0.6], ["O", 0.4939, 0.2107, 0.7344], ["O", 0.8599, 0.54, 0.6052], ["O", 0.8157, 0.5819, 0.5261], ["Ti", 0.0954, 0.2788, 0.5505], ["O", 0.779, 0.8414, 0.8092], ["O", 0.4151, 0.3896, 0.9791], ["O", 0.458, 0.4099, 0.8845], ["O", 0.2099, 0.861, 0.8111], ["O", 0.2892, 0.544, 0.946], ["O", 0.4725, 0.3713, 0.8038], ["Ti", 0.0789, 0.8369, 0.5601], ["O", 0.762, 0.7774, 0.6275], ["O", 0.8196, 0.3564, 0.66], ["O", 0.7792, 0.0211, 0.5762], ["O", 0.0313, 0.4533, 0.5214], ["O", 0.2889, 0.4423, 0.7003], ["O", 0.1316, 0.0797, 0.8605], ["O", 0.0883, 0.6859, 0.9607], ["Ti", 0.6636, 0.1366, 0.9116], ["O", 0.3788, 0.2368, 0.6501], ["O", 0.5777, 0.1946, 0.8605], ["Ti", 0.8465, 0.2681, 0.7187], ["Ti", 0.8095, 0.9107, 0.8711], ["O", 0.4091, 0.227, 0.553], ["Ti", 0.3058, 0.7514, 0.8404], ["O", 0.5187, 0.7042, 0.9523], ["Ti", 0.1344, 0.2358, 0.8185], ["O", 0.9323, 0.4205, 0.7265], ["Ti", 0.0975, 0.6285, 0.6358], ["O", 0.3763, 0.8983, 0.9837], ["Dy", 0.3199, 0.845, 0.6585], ["Ti", 0.5564, 0.1771, 0.6733], ["O", 0.4993, 0.7985, 0.8327], ["Ti", 0.3151, 0.5893, 0.7417], ["O", 0.426, 0.7736, 0.5895], ["Ti", 0.4743, 0.5131, 0.9341], ["O", 0.6976, 0.9755, 0.7385], ["O", 0.707, 0.3433, 0.7598], ["O", 0.9353, 0.9631, 0.6735], ["O", 0.623, 0.5787, 0.8206], ["O", 0.4336, 0.9388, 0.7576], ["Ti", 0.7097, 0.9747, 0.5286], ["O", 0.3522, 0.5707, 0.5408], ["O", 0.9883, 0.2706, 0.8421], ["O", 0.0581, 0.2348, 0.9396], ["O", 0.6738, 0.1637, 0.5073], ["O", 0.6268, 0.4905, 0.9511], ["O", 0.4944, 0.5317, 0.7364], ["Ti", 0.3767, 0.3983, 0.5403], ["Dy", 0.7714, 0.2617, 0.8277], ["Ti", 0.5526, 0.9063, 0.7221], ["O", 0.76, 0.9967, 0.9255], ["O", 0.0965, 0.6452, 0.5732], ["O", 0.1452, 0.57, 0.7471], ["Ti", 0.5309, 0.7891, 0.8985], ["O", 0.0459, 0.9666, 0.5255], ["O", 0.1515, 0.3267, 0.7671], ["O", 0.4732, 0.5799, 0.6542], ["O", 0.6894, 0.781, 0.8807], ["Ti", 0.466, 0.6073, 0.5929], ["Ti", 0.0842, 0.9611, 0.8171], ["O", 0.3234, 0.7309, 0.7218], ["O", 0.8915, 0.8524, 0.9703], ["Ti", 0.7701, 0.6898, 0.5736]]}, "definitions": "The barrier for holes is the channel's valence edge less the insulator's, and that for electrons is the insulator's conduction edge less the channel's. By our own rule, the glass's valence edge passes over one filled level for every 20 anions, which in oxides usually puts it 0.2 to 0.7 eV under the highest, and with nitrogen can put it further. Its conduction edge passes over up to as many empty levels that are spread over fewer than ten atoms.", "run_times": ["r²SCAN and HSE06 on the channel's crystal in our DFT code (8 atoms): 49 s on 16 vCPUs (AMD EPYC).", "melt, quench and vibrations of the glass with PET-MAD, 6 runs (106 atoms): 1,213 to 2,264 s each on 4 vCPUs (AMD EPYC, Intel Xeon).", "r²SCAN relaxation of the glass in our DFT code, 6 runs (106 atoms): 212 to 437 s each on 16 vCPUs (AMD EPYC, Intel Xeon).", "levels of the glass in our DFT code, once with HSE06 and twice with dielectric-dependent PBE0, 6 runs (106 atoms): 451 to 888 s each on 16 vCPUs (AMD EPYC, Intel Xeon).", "melt and quench of the insulator on the channel with PET-MAD, 10 runs (224 atoms): 510 to 1,160 s each on 16 vCPUs (AMD EPYC, Intel Xeon).", "r²SCAN relaxation of the stack in our DFT code, 10 runs (224 atoms): 182 to 476 s each on 16 vCPUs (AMD EPYC, Intel Xeon)."]}